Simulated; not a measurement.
{"formula": "Sn2Mo15S19", "space_group": "P6_3/m", "property": "Mössbauer parameters", "of": {"nucleus": "119Sn"}, "method": {"name": "r²SCAN", "program": "dft", "known_error": "In our tests its isomer shifts missed 27 measured ones by 0.12 mm/s on average, and its splittings were typically a quarter off, and too large for tin(II)."}, "notes": ["The parameters are for atoms at rest. Velocities are for the γ ray of 23.87 keV. The splitting has the sign of eQVzz, for the excited level's tabulated quadrupole moment Q of −132 mb (Stone, IAEA, INDC(NDS)-0833, 2021).", "The hyperfine field rests on the calculated magnetic order, leaves out its orbital and dipolar parts, and isn't given as a value. At Sb in Pd₂MnSb it was 15% too large (Phys. Rev. C 13, OSTI 7362589).", "The isomer shift is against CaSnO₃ or SnO₂, from the density at the nucleus by a straight line that is fitted to the measured shifts of 27 sites. How well it ranks similar crystals hasn't been tested.", "Spin–orbit coupling is left out, which can move the gradients at and beside Sn. In our tests it moved some heavy elements' by next to nothing, and Bi's in Bi₂Se₃ by over half.", "The gradients are those of the magnetic state, whose order, uneven filling of the orbitals or slight distortion can give a site a gradient or an asymmetry that the structure's symmetry forbids."], "caution": "The crystal's structure or ground state is in some doubt; see the notes after the results.", "values": {"sites": {"Sn": {"isomer_shift_mm_per_s": 3.7, "quadrupole_splitting_mm_per_s": 1.26, "Vzz_1e21_V_per_m2": -15.2, "asymmetry": 0, "Vzz_axis": "along c (towards a neighbouring S)", "contact_hyperfine_field_T": null}}}, "structure": {"cell": {"a": 9.333, "c": 18.998}, "sites": [["Sn", "4f", "1/3", "2/3", 0.1002], ["Mo", "6h", 0.5066, 0.1595, 0.25], ["Mo", "12i", 0.0177, 0.8462, 0.5596], ["Mo", "12i", 0.1776, 0.4957, 0.6335], ["S", "4e", 0, 0, 0.1576], ["S", "4f", "1/3", "2/3", 0.5359], ["S", "6h", 0.3499, 0.3072, 0.25], ["S", "12i", 0.0089, 0.629, 0.6419], ["S", "12i", 0.039, 0.7165, 0.0508]], "relaxed_in": "r²SCAN", "starting_structure": "a calculated one from the Materials Project"}, "ground_state": {"method": "r²SCAN", "program": "dft", "energy_above_hull_meV_per_atom": 46, "magnetic_order": "ferromagnetic", "kind_of_order_is_decided_in_this_method": false}, "notes_on_the_results": {"notes": ["At Sn the calculation gives a contact hyperfine field of +2.4 T, counted as positive along the crystal's net spin moment.", "By Löwdin's projections, Sn's valence shell holds 1.88 s and 1.53 p electrons, of which the p orbital along the axis of Vzz holds 0.57 electrons, and the two across it 0.48 each on average. These counts move charge from anions to cations, so they compare only between sites with like neighbours, and to about 0.03 electron. In our tests an imbalance of under 0.2 electron followed the gradient poorly. In a few test crystals an s electron was worth about +3.6 mm/s of shift, and a p electron −0.4.", "The remaining notes are on the crystal's structure and ground state.", "The magnetic order is undecided, since the lowest states are too close to rank with confidence. DFT often gives a metal weak moments that the real one lacks, so this one's may not be real.", "The ground state's Fermi level lies about 0.3 eV below a gap of about 0.5 eV, with 8 holes between them for every 72 atoms."]}, "run_times": {"this_property": ["r²SCAN single point with electric field gradients, 2 runs (72 atoms, spin-polarised): 3.8 min (75 k-points) and 4.8 min (108 k-points) on 16 vCPUs (AMD EPYC).", "r²SCAN single point (72 atoms, 81 k-points, spin-polarised): 6.8 min on 16 vCPUs (AMD EPYC).", "Together these used 4.1 vCPU-hours."]}}